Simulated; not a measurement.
{"formula": "La2CoRhSi4", "space_group": "Amm2", "property": "electric field gradients and quadrupole couplings", "method": {"name": "r²SCAN", "program": "dft", "known_error": "In our tests on 74 crystals, none a known magnet or with a U, 83 quadrupole couplings lay typically 10% from the measured ones, but small ones can be far off, and in four salts with nearly degenerate d orbitals Fe's Mössbauer splittings were mostly 1.6 to 3 times too large."}, "notes": ["The gradients are for atoms at rest. Vzz is the tensor's principal value of largest size. A coupling is the size of eQVzz/h, for the isotope's tabulated quadrupole moment Q (Stone, IAEA, INDC(NDS)-0833, 2021). A site's number counts its element's sites in the structure's order.", "The gradients are those of the magnetic state, whose order, uneven filling of the orbitals or slight distortion can give a site a gradient or an asymmetry that the structure's symmetry forbids. Where it makes a site's atoms differ, the largest is given. An NQR line leaves out the hyperfine field of that order, which would split it.", "The remaining notes are on the crystal's structure and ground state.", "r²SCAN puts the magnetic metals Cr, Fe and Co too low in energy beside many of their compounds, so one that has been made can seem unstable, most of all where that element is among its competing phases.", "r²SCAN can give a metal moments that are too large, or that the real one lacks, and can choose the wrong order."], "caution": "Some of these results are doubtful; see the notes after them.", "values": {"sites": {"La1": {"Vzz_1e21_V_per_m2": 3.39, "asymmetry": 0.59, "isotope": "139La", "quadrupole_coupling_size_MHz": 16.9, "highest_NQR_line_MHz": 3.48}, "La2": {"Vzz_1e21_V_per_m2": -2.75, "asymmetry": 0.89, "isotope": "139La", "quadrupole_coupling_size_MHz": 13.7, "highest_NQR_line_MHz": 2.69}, "Co": {"Vzz_1e21_V_per_m2": -2.16, "asymmetry": 0.2, "Vzz_axis": "along c", "isotope": "59Co", "quadrupole_coupling_size_MHz": 21.9, "highest_NQR_line_MHz": 4.68}, "Rh": {"Vzz_1e21_V_per_m2": -3.07, "asymmetry": 0.07}, "Si1": {"Vzz_1e21_V_per_m2": -3.33, "asymmetry": 0.35}, "Si2": {"Vzz_1e21_V_per_m2": 3.66, "asymmetry": 0.67}, "Si3": {"Vzz_1e21_V_per_m2": 3.87, "asymmetry": 0.04}, "Si4": {"Vzz_1e21_V_per_m2": -3.53, "asymmetry": 0.32}}}, "structure": {"cell": {"a": 4.102, "b": 4.24, "c": 17.115}, "sites": [["La", "2a", 0, 0, 0], ["La", "2b", 0.5, 0, 0.2091], ["Co", "2a", 0, 0, 0.3544], ["Rh", "2b", 0.5, 0, 0.8549], ["Si", "2a", 0, 0, 0.6416], ["Si", "2a", 0, 0, 0.7887], ["Si", "2b", 0.5, 0, 0.4198], ["Si", "2b", 0.5, 0, 0.5671]], "relaxed_in": "r²SCAN", "starting_structure": "a calculated one from the Open Quantum Materials Database"}, "ground_state": {"method": "r²SCAN", "program": "dft", "energy_above_hull_meV_per_atom": 21, "magnetic_order": "antiferromagnetic"}, "notes_on_the_results": {"notes": ["By Löwdin's projections, Co's d orbitals hold 7.90 electrons, and dxy + dx²−y² − (dxz + dyz)/2 − dz² is −0.11, with z along the axis of Vzz. These counts move charge from anions to cations, so they compare only between sites with like neighbours, and to about 0.03 electron. A positive imbalance makes Vzz more positive, but uneven p orbitals, which aren't counted, often outweigh it.", "At La1, La2, Rh, Si1, Si2, Si3 and Si4, a coarser mesh of k-points may change the gradient by up to a quarter, or by 0.04 × 10²¹ V/m² where it is small.", "Where the asymmetry is near 1, Vzz's sign and axis say little."]}, "run_times": {"this_property": ["r²SCAN single point with electric field gradients, 2 runs (16 atoms, spin-polarised): 2.0 min (288 k-points) and 2.8 min (640 k-points) on 16 vCPUs (AMD EPYC).", "r²SCAN single point (16 atoms, 288 k-points, spin-polarised): 1.9 min on 16 vCPUs (AMD EPYC).", "Together these used 1.8 vCPU-hours."]}}